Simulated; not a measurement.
{"formula": "Sr3Rh2Bi4", "space_group": "C2/m", "property": "band gap", "method": {"name": "HSE06, without phonons or spin–orbit coupling, but for the values that name the coupling", "program": "dft", "known_error": "In our tests HSE06 closed several narrow gaps, of up to 0.3 eV, and an optical one of 0.75 eV. A zero can also be false where the real crystal has a lower symmetry."}, "values": {"band_gap_eV": 0.0, "band_gap_with_spin_orbit_eV": 0.0}, "structure": {"cell": {"a": 11.974, "b": 4.792, "c": 9.334, "beta": 105.17}, "sites": [["Sr", "2a", 0, 0, 0], ["Sr", "4i", 0.3785, 0, 0.307], ["Rh", "4i", 0.2973, 0, 0.6028], ["Bi", "4i", 0.0978, 0, 0.3868], ["Bi", "4i", 0.2941, 0, 0.9013]], "relaxed_in": "r²SCAN+rVV10", "starting_structure": "a calculated one from the Alexandria database"}, "ground_state": {"method": "r²SCAN+rVV10", "program": "dft", "energy_above_hull_meV_per_atom": 42, "band_gap_eV": 0.0, "band_gap_with_spin_orbit_eV": 0.0, "magnetic_order": "none"}, "notes_on_the_results": {"notes": ["When HSE06 is made self-consistent with spin–orbit coupling, there is still no gap."]}, "run_times": {"this_property": ["HSE06 single point with band energies (9 atoms, 60 k-points, bands at 10 k-points): 28 s on 16 vCPUs (AMD EPYC).", "r²SCAN+SOC single point with band energies (9 atoms, 120 k-points, with a search for the band edges over many further k-points): 25 s on 16 vCPUs (AMD EPYC).", "HSE06+SOC single point with band energies (9 atoms, 60 k-points, bands at 2 k-points): 2.6 min on 32 vCPUs (AMD EPYC).", "r²SCAN single point (9 atoms, 36 k-points): 8 s on 4 vCPUs (AMD EPYC).", "r²SCAN single point (9 atoms, 432 k-points): 13 s on 16 vCPUs (AMD EPYC).", "r²SCAN single point with band energies (9 atoms, 192 k-points, bands at 252 k-points): 16 s on 16 vCPUs (AMD EPYC).", "Together these used 1.8 vCPU-hours."]}}